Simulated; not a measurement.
{"formula": "Sc3MgN", "space_group": "Pm", "property": "relaxed structure and formation energy", "method": {"name": "r²SCAN", "program": "dft", "known_error": "On compounds other than oxides and halides in our tests, it missed measured formation enthalpies by 0.06 eV per atom and volumes by 1.6% on average. Its competing phases and elements may have used any of our builds. Put on one zero, their energies agreed within 0.13 meV per atom in nine of ten, but about one magnetic run in fifty ended in another state."}, "notes": ["A learned potential took the relaxation's first steps, and DFT finished it. No distortion of lower symmetry was looked for, except any that an order of spins or orbitals brings, so the crystal may be unstable against one.", "The hull is built from a list of measured and predicted phases of these elements, in the same method. Most of those were relaxed by a learned potential and then loosely by DFT, which in a few left the potential's cell as it was.", "In our tests the cohesive energies of 22 transition metals missed by 0.4 eV per atom on average, and a compound carries its elements' errors in proportion.", "The states at the Fermi level are averaged over about 0.1 eV.", "A label such as Sc1 counts that element's sites, in the structure's order.", "The formation energy is relative to hcp Sc (ferromagnetic in r²SCAN, unlike the real metal; the moments lower that metal by about 40 meV per Sc atom), hcp Mg and N₂ molecules.", "r²SCAN can give a metal moments that are too large, or that the real one lacks, and can choose the wrong order."], "caution": "Some of these results are doubtful; see the notes after them.", "values": {"formation_energy_eV_per_atom": -0.828, "energy_above_hull_meV_per_atom": 74, "cohesive_energy_eV_per_atom": 4.54, "band_gap_eV": 0.0, "states_at_fermi_level_per_eV_per_atom": 0.65, "unenhanced_sommerfeld_coefficient_mJ_per_K2_per_mol_of_atoms": 1.52, "density_g_per_cm3": 3.01, "volume_Å3_per_atom": 19.12, "magnetic_order": "ferromagnetic", "kind_of_order_is_decided_in_this_method": false, "net_moment_μB_per_formula_unit": 0.39, "dimensions_of_bonding": 3, "is_polar": true, "nearest_neighbours_Å": {"Sc–N": 2.2, "Sc–Sc": 3.06, "Sc–Mg": 3.18}, "neighbours": {"Sc1 and Sc6": "7 Sc at 3.15 to 3.39 Å and 5 Mg at 3.18 to 3.28 Å", "Sc2 and Sc4": "3 N at 2.22 to 2.25 Å, 11 Sc at 3.06 to 3.39 Å and 1 Mg at 3.27 to 3.32 Å", "Sc3": "3 N at 2.20 Å, 10 Sc at 3.07 to 3.34 Å and 2 Mg at 3.33 Å", "Sc5": "3 N (2 at 2.23 and 1 at 2.26 Å), 10 Sc at 3.07 to 3.31 Å and 2 Mg at 3.34 Å", "Mg1 and Mg2": "8 Sc at 3.18 to 3.34 Å and 4 Mg at 3.23 to 3.24 Å", "N1 and N2": "6 Sc at 2.20 to 2.26 Å [NSc₆ octahedron, angles 86 to 95°]"}, "lowest_mixture_of_other_formulas": [{"formula": "Sc4Mg3", "space_group": "I4/mmm", "share_of_atoms": 0.467, "formation_energy_eV_per_atom": -0.036, "structure_is_from": "Alexandria"}, {"formula": "Sc6N5", "space_group": "C2/m", "share_of_atoms": 0.44, "formation_energy_eV_per_atom": -2.002, "structure_is_from": "Alexandria"}, {"formula": "Sc", "share_of_atoms": 0.093}], "energy_above_that_mixture_meV_per_atom": 70}, "structure": {"cell": {"a": 5.589, "b": 3.229, "c": 10.73, "beta": 99.17}, "sites": [["Sc", "1a", 0, 0, 0], ["Sc", "1a", 0.183, 0, 0.5088], ["Sc", "1a", 0.5906, 0, 0.7372], ["Sc", "1b", 0.087, 0.5, 0.7375], ["Sc", "1b", 0.6866, 0.5, 0.506], ["Sc", "1b", 0.9265, 0.5, 0.2428], ["Mg", "1a", 0.4177, 0, 0.2485], ["Mg", "1b", 0.4998, 0.5, 0.9972], ["N", "1a", 0.886, 0, 0.6234], ["N", "1b", 0.3899, 0.5, 0.6268]], "relaxed_in": "r²SCAN", "before_relaxation": {"source": "a calculated one from the Alexandria database", "space_group": "Pm", "cell": {"a": 5.611, "b": 3.227, "c": 10.789, "beta": 100.3}, "sites": [["Sc", "1a", 0, 0, 0], ["Sc", "1a", 0.16, 0, 0.5059], ["Sc", "1a", 0.578, 0, 0.7357], ["Sc", "1b", 0.075, 0.5, 0.7361], ["Sc", "1b", 0.6672, 0.5, 0.5042], ["Sc", "1b", 0.9084, 0.5, 0.2436], ["Mg", "1a", 0.3962, 0, 0.2471], ["Mg", "1b", 0.4992, 0.5, 0.994], ["N", "1a", 0.8679, 0, 0.6216], ["N", "1b", 0.3749, 0.5, 0.624]]}}, "notes_on_the_results": {"notes": ["Through their 3 N, Sc2 to Sc5 each share edges with 3 Sc, and corners with 9 Sc (Sc–N–Sc 92 to 180°). That count leaves out Mg.", "The crystal lies 74 meV per atom above another structure of this formula, one from Alexandria in space group Pm-3m. That structure has a formation energy of −0.901 eV per atom and 18.4 Å³ per atom, and is listed with 5 atoms in its primitive cell. On its own mesh of k-points, that structure's gap is zero in r²SCAN.", "The magnetic order is undecided, since the lowest states are too close to rank with confidence."]}, "run_times": {"relaxation_and_ground_state": ["The learned potential PET-MAD, first guess at the structure, which DFT may not use (10 atoms): 11 s on 4 vCPUs (AMD EPYC).", "r²SCAN single point, 2 runs (10 atoms): 15 s (180 k-points, light settings) and 33 s (60 k-points, spin-polarised) on 4 vCPUs (AMD EPYC).", "r²SCAN single point, 46 runs (spin-polarised): from 11 s (10 atoms, 180 k-points, light settings) to 4.4 min (20 atoms, 96 k-points, light settings) on 16 vCPUs, summing to 57 min.", "r²SCAN relaxation, 8 runs (spin-polarised): from 58 s (10 atoms, 216 k-points, 2 steps) to 3.0 min (20 atoms, 256 k-points, 5 steps) on 16 vCPUs, summing to 14 min.", "r²SCAN single point (10 atoms, 180 k-points, spin-polarised, light settings): 1.9 min on 16 vCPUs (AMD EPYC).", "r²SCAN single point with band energies (10 atoms, 512 k-points, bands at 305 k-points, spin-polarised): 78 s on 16 vCPUs (AMD EPYC).", "Together these used 20 vCPU-hours."]}}